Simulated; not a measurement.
{"formula": "TeO2", "space_group": "P4_12_12", "property": "surface energy and band edges", "of": {"face": "(1 0 0)", "termination": "Te, with O at 0.53 Å beneath it as cut"}, "method": {"name": "r²SCAN on a slab, with HSE06 for the band edges that are marked so", "program": "dft", "known_error": "In our tests on ten faces, ionisation energies were on average 0.4 eV off in HSE06 and 0.8 in r²SCAN, and up to 1.1 and 1.7 too low (MgO), and seven faces' affinities 0.3 and 0.4 eV off on average, and up to 0.9 and 1.2; the surface energy is untested."}, "notes": ["The cut breaks 5.4 Te–O (2.13 Å) bonds per nm², for the two new faces together.", "The slab is bare and stoichiometric. A learned potential (PET-OMat) chose its cut and starting positions, from which r²SCAN relaxed it, with its middle held. A reconstruction may have been missed.", "The values leave out spin–orbit coupling.", "The remaining notes are on the crystal's structure and ground state.", "The gap in r²SCAN is typically 20 to 30% too narrow, by our tests."], "structure": {"cell": {"a": 4.845, "c": 7.7}, "sites": [["Te", "4a", 0.0299, 0.0299, 0], ["O", "8b", 0.1392, 0.2618, 0.1841]], "relaxed_in": "r²SCAN", "starting_structure": "a measured one from the Crystallography Open Database", "slab": {"atoms": 60, "thickness_A": 24.2, "surface_cell": {"a": 4.85, "b": 7.7, "gamma": 90.0}}}, "values": {"surface_energy_J_per_m2": 0.47, "ionisation_energy_eV": 5.99, "electron_affinity_eV": 2.56, "ionisation_energy_hse06_eV": 6.47, "electron_affinity_hse06_eV": 2.31, "gap_at_face_eV": 3.43, "tensile_surface_stress_averaged_over_directions_N_per_m": 0.4, "outer_atoms_move_out_from_slab_middle_A": {"Te": -0.17}}, "ground_state": {"method": "r²SCAN", "program": "dft", "energy_above_hull_meV_per_atom": 0, "magnetic_order": "none"}, "run_times": {"this_property": ["The learned potential PET-OMat, first guess at the structure, which DFT may not use (12 atoms): 11 s on 4 vCPUs (AMD EPYC).", "The learned potential PET-OMat, screening and relaxations of candidate slabs, 3 runs (at most 128 atoms): from 53 s (1 face) to 7.4 min (14 faces) on 16 vCPUs (AMD EPYC), summing to 9.6 min.", "r²SCAN relaxation in a fixed cell, 6 runs (cell with vacuum): from 85 s (36 atoms, 16 k-points, 9 steps) to 9.1 min (60 atoms, 12 k-points, 8 steps) on 16 vCPUs, summing to 29 min.", "r²SCAN single point, 5 runs (cell with vacuum): from 12 s (36 atoms, 15 k-points) to 81 s (60 atoms, 15 k-points) on 16 vCPUs, summing to 3.9 min.", "r²SCAN single point, 7 runs: from 3 s (12 atoms, 75 k-points) to 23 s (36 atoms, 6 k-points, cell with vacuum) on 4 vCPUs (AMD EPYC), summing to 87 s.", "r²SCAN single point with band energies, 3 runs (cell with vacuum): from 42 s (36 atoms, 25 k-points, bands at 28 k-points) to 3.5 min (60 atoms, 15 k-points, bands at 18 k-points) on 16 vCPUs, summing to 6.0 min.", "r²SCAN single point with band energies, 2 runs (12 atoms, bands at 1 k-point): 3 s (32 k-points) and 4 s (75 k-points) on 4 vCPUs (AMD EPYC).", "HSE06 single point with band energies (12 atoms, 32 k-points, bands at 2 k-points): 29 s on 16 vCPUs (AMD EPYC).", "HSE06 single point, 3 runs (cell with vacuum): from 2.0 min (24 atoms, 9 k-points) to 5.1 min (36 atoms, 6 k-points) on 16 vCPUs, summing to 11 min.", "Together these used 16 vCPU-hours.", "These runs were for 3 cuts of its faces together."]}}